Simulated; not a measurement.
{"material": "amorphous SiO₂/largely crystalline HfO₂ with an oxide layer of 75% P and 25% Li", "family": "dipole layers between amorphous silica and largely crystalline hafnia", "design": {"dopant": "Li", "codopant": "P", "share": 75}, "added_cations_1e14_per_cm2": {"Li": 1.81, "P": 5.44}, "method": "Learned potentials made this structure. NEP89 quenched the two films, and PET-MAD relaxed them, and then, with every mass set to 25 u, melted the middle of the stack at 5000 K, held it at 3200 K for 4.5 ps, cooled it to 1400 K in 9 ps and then to 100 K, and relaxed it. r²SCAN at 500 eV (PAW, Γ point, dipole correction) then relaxed it for up to 12 steps, towards 0.12 eV/Å. Atoms tagged 0 stayed where the potentials put them, and those tagged 2 moved as one body. The undoped stacks' and crystalline oxides' values were calculated beforehand in the DFT code, with the same PAW files. A threshold shift is the vacuum step of a blank, which is the same stack with a layer of HfO₂, less this stack's. In trials with P alone, no chain of bonds joined the silica to the hafnia in 3 of 16 cells. The shift of such a cell is that of two separate faces with the oxide between them, and not of a bonded gate stack.", "check_against_measurements": "This method missed its check: for six elements, differences between mean shifts were 0.32 V off, where 0.25 was allowed and predicting no change gives 0.44. That supports a large change's direction, and not its size. The other quantities are unchecked. No measured shift was compared for Li. No measured shift was compared for P.", "limits": "There is no silicon channel, gate metal or fixed charge, and the layer was put at the interface by hand. The potentials have no explicit long-range electrostatics. PET-MAD's energies favour large dipoles more than r²SCAN's do, so it probably exaggerates differences between layers. The slab's free faces can set its gap. The melt's height is fixed by an assumed volume for each oxide, which the added thickness mostly repeats.", "note": "This is one small glass. Its step scatters from glass to glass by 0.6 to 1.2 V, depending on the layer, so only the mean of many is a prediction. A state's shares are as the DFT code divides it among the atoms, and another division would give other shares.", "zero_of_the_shifts": "The blank only adds HfO₂ to HfO₂, which should shift nothing, yet its vacuum step lies 0.26 ± 0.05 V from that of the stack with no layer, for an unknown cause. So the zero of these shifts is unsure by about that much, and those from the blank were mostly more negative than the measured ones.", "threshold_shift_of_all_cells_V": {"mean": -0.681, "standard_error": 0.123, "cells": 127, "mean_from_the_stack_with_no_layer": -0.417}, "r2SCAN": {"vacuum_step_hafnia_less_silica_eV": -0.723, "slab_gap_eV": 4.175, "highest_filled_state_shares": {"O": 0.96, "Si": 0.0, "Hf": 0.04, "P": 0.0, "Li": 0.0}, "lowest_empty_state_shares": {"O": 0.39, "Si": 0.0, "Hf": 0.6, "P": 0.01, "Li": 0.0}, "threshold_shift_V": -0.739, "largest_force_left_eV_per_angstrom": 0.117, "dopants": {"Li": {"effective_coordination_number": 2.74, "oxygen_bond_angstrom": 1.909, "share_of_its_oxygens_on_Si": 0.17, "share_of_its_oxygens_on_Hf": 0.67}, "P": {"effective_coordination_number": 3.96, "oxygen_bond_angstrom": 1.541, "share_of_its_oxygens_on_Si": 0.04, "share_of_its_oxygens_on_Hf": 0.92}}, "Si_O_Si_bridges": 47, "oxygens_on_one_Si": 2, "O_O_bonds": 0}, "structure_from_the_learned_potentials": {"cell_angstrom": [10.5, 10.5, 30.0], "elements": "O Si O O O O O O O O O O O Si Si Si O O Si Si O O O O Si Si O Si Si O Si O Si O O O O Si O Si Si O O O Si O O O O O Si O O O O O O O Si O Si O Si O O Si Si Si Si O O O Hf O O Hf Hf O O O O O O O O O O O O Hf O O O Hf O Hf O O O O O O Hf O Hf O O Hf Hf Hf O O Hf O O O Hf Hf O O O O Hf O Hf Hf O Hf O Hf O Hf O O Hf Hf O O O Hf O O O Hf O O P P O O O O O O O P Li P P O O O O O Li O O P", "tags": "011001110001000011001101111100011001001110000010100101100001111000110011111211222221112122211112112122211122112122221122112121221122211222111212111111111111111111111111", "positions_angstrom": [[9.02, 7.674, 6.236], [8.061, 7.851, 12.243], [3.202, 8.148, 10.944], [6.569, 7.898, 8.846], [5.704, 0.952, 7.887], [3.652, 8.674, 13.429], [7.009, 6.647, 12.617], [2.698, 1.576, 9.995], [7.184, 9.766, 6.298], [5.627, 4.313, 5.67], [6.888, 3.154, 7.554], [9.24, 2.975, 12.606], [9.786, 10.264, 6.195], [10.114, 6.482, 6.574], [3.222, 9.884, 6.516], [6.782, 3.162, 5.926], [9.564, 7.506, 12.806], [1.711, 7.055, 13.075], [4.653, 4.762, 6.935], [9.652, 3.538, 6.21], [5.565, 6.107, 10.51], [0.748, 7.142, 10.689], [3.261, 10.345, 8.068], [5.661, 2.736, 9.948], [5.719, 5.77, 12.09], [1.942, 7.919, 9.901], [1.576, 9.505, 9.805], [0.397, 6.716, 12.226], [9.175, 4.836, 8.832], [6.327, 1.685, 5.436], [5.993, 0.391, 6.363], [7.172, 10.209, 10.178], [3.551, 9.377, 11.983], [0.166, 2.249, 6.069], [3.303, 5.57, 6.511], [0.209, 5.124, 12.388], [5.41, 5.811, 7.901], [2.508, 6.942, 6.928], [4.971, 9.923, 11.514], [5.492, 2.721, 11.562], [7.713, 8.846, 9.488], [2.224, 7.022, 8.52], [3.272, 8.268, 6.435], [9.987, 6.098, 8.166], [8.67, 9.215, 6.726], [1.891, 0.118, 5.894], [8.352, 7.916, 10.647], [4.352, 3.371, 7.772], [6.382, 1.438, 12.047], [10.084, 5.055, 5.763], [0.534, 0.724, 6.598], [9.792, 4.154, 10.219], [1.067, 7.062, 6.216], [2.526, 0.221, 12.2], [5.963, 4.146, 12.193], [8.748, 9.251, 8.348], [8.274, 3.358, 5.354], [9.363, 3.619, 7.793], [5.638, 2.512, 8.36], [3.932, 2.51, 12.036], [6.516, 10.366, 11.649], [4.364, 6.161, 12.913], [10.378, 3.717, 11.685], [4.597, 10.316, 5.796], [0.81, 0.624, 8.227], [6.348, 6.304, 9.101], [2.548, 1.8, 11.594], [3.235, 7.096, 13.646], [2.168, 0.381, 9.117], [7.698, 5.417, 9.096], [7.348, 9.308, 12.613], [1.223, 2.733, 11.758], [2.376, 7.78, 20.191], [9.013, 5.53, 18.167], [3.945, 8.655, 20.989], [2.075, 0.747, 24.213], [2.16, 0.884, 20.632], [0.602, 5.372, 19.283], [3.824, 7.146, 24.645], [3.824, 9.953, 24.586], [7.323, 9.955, 24.593], [7.326, 1.896, 24.644], [3.825, 4.704, 24.591], [6.869, 1.008, 20.336], [4.195, 1.005, 20.543], [3.195, 5.906, 20.113], [9.065, 4.75, 22.637], [8.719, 8.288, 19.122], [9.074, 7.472, 22.829], [9.074, 0.75, 24.216], [5.573, 9.998, 22.632], [0.336, 9.004, 17.478], [5.204, 2.777, 15.833], [5.566, 2.917, 20.247], [0.484, 8.159, 20.851], [2.075, 5.998, 24.218], [10.11, 0.788, 13.413], [8.118, 6.39, 20.664], [9.064, 9.999, 22.631], [7.562, 3.373, 20.984], [7.323, 4.706, 24.599], [5.574, 4.75, 22.636], [5.576, 0.748, 24.217], [5.576, 4.765, 19.655], [9.099, 4.687, 20.328], [3.789, 3.415, 21.085], [3.824, 1.894, 24.643], [0.326, 3.334, 23.117], [9.709, 2.21, 17.207], [2.07, 4.228, 20.423], [2.072, 4.746, 22.635], [3.786, 4.388, 17.468], [3.827, 8.584, 23.114], [2.076, 2.219, 22.826], [5.575, 7.471, 22.832], [2.072, 9.994, 22.63], [2.045, 7.893, 16.509], [8.813, 1.586, 20.409], [0.322, 9.954, 24.583], [0.326, 7.146, 24.643], [0.092, 0.616, 20.816], [0.56, 0.807, 16.616], [0.325, 8.583, 23.113], [9.236, 0.582, 18.702], [7.325, 3.339, 23.12], [10.343, 9.532, 19.417], [7.326, 7.148, 24.646], [3.826, 3.335, 23.117], [0.196, 3.648, 21.111], [6.636, 1.296, 15.695], [0.326, 1.895, 24.642], [9.073, 6.0, 24.22], [5.577, 2.222, 22.831], [7.793, 1.578, 14.119], [5.465, 10.02, 20.401], [5.576, 5.999, 24.221], [9.075, 2.223, 22.829], [0.324, 4.704, 24.588], [5.213, 7.619, 16.905], [4.681, 6.045, 18.464], [1.936, 9.786, 19.466], [2.075, 7.468, 22.828], [5.361, 2.576, 18.248], [7.324, 8.588, 23.117], [6.497, 7.137, 18.941], [0.912, 9.213, 15.207], [0.005, 5.339, 17.808], [7.604, 7.584, 19.877], [0.263, 3.967, 17.198], [3.045, 6.815, 15.204], [5.16, 9.61, 18.463], [9.763, 2.683, 15.1], [9.173, 3.049, 19.102], [7.771, 2.084, 16.93], [1.928, 2.456, 19.526], [10.463, 9.931, 16.226], [7.407, 6.134, 17.338], [9.29, 1.953, 13.851], [5.107, 3.634, 17.129], [5.839, 9.992, 16.108], [6.074, 4.838, 17.082], [3.47, 9.391, 16.572], [9.015, 10.005, 15.91], [2.887, 7.406, 18.266], [0.967, 10.139, 13.539], [0.609, 6.411, 16.931], [7.046, 8.628, 20.895], [4.919, 9.113, 17.004]]}, "structure_after_r2SCAN": {"cell_angstrom": [10.5, 10.5, 30.0], "elements": "O Si O O O O O O O O O O O Si Si Si O O Si Si O O O O Si Si O Si Si O Si O Si O O O O Si O Si Si O O O Si O O O O O Si O O O O O O O Si O Si O Si O O Si Si Si Si O O O Hf O O Hf Hf O O O O O O O O O O O O Hf O O O Hf O Hf O O O O O O Hf O Hf O O Hf Hf Hf O O Hf O O O Hf Hf O O O O Hf O Hf Hf O Hf O Hf O Hf O O Hf Hf O O O Hf O O O Hf O O P P O O O O O O O P Li P P O O O O O Li O O P", "tags": "011001110001000011001101111100011001001110000010100101100001111000110011111211222221112122211112112122211122112122221122112121221122211222111212111111111111111111111111", "positions_angstrom": [[9.02, 7.674, 6.236], [8.168, 7.846, 12.239], [3.342, 8.227, 10.85], [6.569, 7.898, 8.846], [5.704, 0.952, 7.887], [3.783, 8.71, 13.352], [7.104, 6.651, 12.605], [2.772, 1.577, 9.947], [7.184, 9.766, 6.298], [5.627, 4.313, 5.67], [6.888, 3.154, 7.554], [9.465, 2.999, 12.662], [9.786, 10.264, 6.195], [10.114, 6.482, 6.574], [3.222, 9.884, 6.516], [6.782, 3.162, 5.926], [9.667, 7.501, 12.814], [1.836, 7.066, 13.215], [4.653, 4.762, 6.935], [9.652, 3.538, 6.21], [5.599, 6.1, 10.515], [0.901, 7.175, 10.774], [3.261, 10.345, 8.068], [5.731, 2.716, 9.948], [5.814, 5.771, 12.087], [2.022, 7.948, 9.901], [1.582, 9.515, 9.815], [0.546, 6.742, 12.302], [9.175, 4.836, 8.832], [6.327, 1.685, 5.436], [5.993, 0.391, 6.363], [7.266, 10.218, 10.188], [3.687, 9.424, 11.923], [0.166, 2.249, 6.069], [3.303, 5.57, 6.511], [0.375, 5.151, 12.378], [5.41, 5.811, 7.901], [2.508, 6.942, 6.928], [5.112, 9.994, 11.521], [5.624, 2.721, 11.572], [7.733, 8.831, 9.498], [2.224, 7.022, 8.52], [3.272, 8.268, 6.435], [9.987, 6.098, 8.166], [8.67, 9.215, 6.726], [1.891, 0.118, 5.894], [8.404, 7.893, 10.634], [4.352, 3.371, 7.772], [6.564, 1.479, 12.088], [10.084, 5.055, 5.763], [0.534, 0.724, 6.598], [9.83, 4.194, 10.229], [1.067, 7.062, 6.216], [2.654, 0.251, 12.144], [6.081, 4.154, 12.188], [8.748, 9.251, 8.348], [8.274, 3.358, 5.354], [9.363, 3.619, 7.793], [5.638, 2.512, 8.36], [4.058, 2.502, 12.01], [6.662, 10.4, 11.678], [4.453, 6.163, 12.884], [10.512, 3.76, 11.666], [4.597, 10.316, 5.796], [0.81, 0.624, 8.227], [6.348, 6.304, 9.101], [2.666, 1.829, 11.547], [3.408, 7.146, 13.666], [2.168, 0.381, 9.117], [7.698, 5.417, 9.096], [7.487, 9.317, 12.618], [1.372, 2.802, 11.68], [3.286, 7.944, 20.391], [9.835, 5.663, 18.346], [4.902, 8.78, 21.135], [3.029, 0.879, 24.351], [3.101, 1.018, 20.811], [1.5, 5.359, 19.285], [4.778, 7.278, 24.783], [4.778, 10.085, 24.723], [8.277, 10.087, 24.731], [8.28, 2.028, 24.782], [4.779, 4.836, 24.728], [7.787, 1.158, 20.463], [5.127, 1.126, 20.747], [4.098, 6.072, 20.304], [10.019, 4.882, 22.775], [9.679, 8.403, 19.272], [10.028, 7.603, 22.967], [10.028, 0.881, 24.353], [6.527, 10.13, 22.77], [1.262, 9.292, 17.633], [5.733, 2.997, 16.054], [6.494, 3.071, 20.419], [1.395, 8.292, 21.021], [3.029, 6.13, 24.356], [10.419, 0.804, 13.363], [9.04, 6.513, 20.81], [10.018, 10.131, 22.769], [8.517, 3.514, 21.117], [8.277, 4.838, 24.737], [6.528, 4.882, 22.774], [6.53, 0.88, 24.355], [6.509, 4.914, 19.817], [10.03, 4.809, 20.431], [4.716, 3.559, 21.217], [4.779, 2.026, 24.781], [1.28, 3.466, 23.255], [10.408, 2.268, 17.24], [2.996, 4.342, 20.494], [3.026, 4.878, 22.773], [4.486, 4.563, 17.844], [4.781, 8.716, 23.252], [3.03, 2.351, 22.964], [6.529, 7.603, 22.97], [3.026, 10.126, 22.768], [2.814, 8.062, 16.71], [9.736, 1.738, 20.536], [1.277, 10.085, 24.721], [1.28, 7.278, 24.781], [1.016, 0.768, 20.96], [1.649, 1.153, 16.851], [1.279, 8.715, 23.251], [10.107, 0.7, 18.866], [8.279, 3.471, 23.258], [11.261, 9.695, 19.603], [8.28, 7.279, 24.784], [4.78, 3.467, 23.255], [1.136, 3.791, 21.232], [7.152, 1.517, 15.937], [1.281, 2.026, 24.78], [10.028, 6.132, 24.358], [6.531, 2.353, 22.969], [8.185, 1.638, 14.275], [6.403, 10.161, 20.561], [6.53, 6.131, 24.359], [10.029, 2.355, 22.967], [1.278, 4.836, 24.726], [5.993, 7.732, 17.083], [5.554, 6.23, 18.704], [2.849, 9.914, 19.654], [3.029, 7.6, 22.966], [6.127, 2.723, 18.43], [8.278, 8.72, 23.255], [7.429, 7.289, 19.068], [1.76, 9.525, 15.354], [0.792, 5.434, 17.866], [8.547, 7.708, 20.01], [0.901, 4.118, 17.112], [3.496, 6.958, 15.239], [5.986, 9.722, 18.638], [10.298, 2.7, 15.08], [10.065, 3.164, 19.18], [8.434, 2.22, 17.072], [2.876, 2.555, 19.672], [11.504, 10.318, 16.44], [8.216, 6.167, 17.501], [9.671, 1.98, 13.894], [5.763, 3.813, 17.373], [6.654, 10.105, 16.295], [6.739, 5.004, 17.238], [4.288, 9.517, 16.734], [10.052, 10.619, 16.214], [3.681, 7.543, 18.435], [1.312, 10.205, 13.619], [1.35, 6.594, 17.073], [7.992, 8.76, 21.024], [5.727, 9.231, 17.187]]}, "run_times": ["melt and quench of 2 cells with the learned potential PET-MAD, 64 runs (168 atoms): 2,181 to 4,657 s each on 4 vCPUs (AMD EPYC, Intel Xeon).", "r²SCAN relaxation, 128 runs (168 atoms): 106 to 568 s each on 16 vCPUs (AMD EPYC, Intel Xeon).", "HSE06 single point, 4 runs (168 atoms): 390 to 736 s each on 16 vCPUs (AMD EPYC, Intel Xeon)."]}